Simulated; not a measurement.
{"step": "Ti(cyclo[CCHCHCHCHCH])* → Ti* + cyclo[CCHCHCHCHCH]*", "face": "C54-TiSi₂(111)", "about": "Part of a network of reactions for the thermal atomic layer deposition of TiSi2 on itself. The slab was cut from the crystal at rev-vdW-DF2's lattice (a = 4.805, b = 8.267, c = 8.541 Å), and is 6.9 Å thick, with its lowest 42% of atoms held and Si outermost. In rev-vdW-DF2 it had the lowest surface energy of 26 endings of 9 low-index faces that aren't polar, each in its smallest cell, at chemical potentials midway between those of the film's equilibria with its two neighbouring solids. In rev-vdW-DF2's tests of this slab with Cl, CO and an adatom, a finer k-mesh than the energies' moved an energy of adsorption by up to 0.01 eV (1.1%), a wider cell (where the site was the same) by 0.006 eV (0.5%), and more held layers by 0.04 eV (3.5%), where the percentages are of those energies' mean size. The film is taken to be this form of the crystal, though it may grow in another, or be amorphous.", "method": "Plane-wave PAW DFT in our DFT code. rev-vdW-DF2 made the structures and vibrations, from starts that learned potentials proposed, and r²SCAN+rVV10, optB88-vdW and RPBE are single points on those structures. optB88-vdW is close kin to rev-vdW-DF2, so their agreement shows little, and RPBE has no dispersion, so it binds large fragments too weakly. A star marks what is adsorbed. Each fragment is alone in its cell on a clean face, where a film that grows is crowded and rough. Energies are electronic, with no zero-point energy unless they say so. The slab is Ti24Si48, with its lowest 30 atoms held, in a cell of 1.36 nm² by 25 Å, with a dipole correction. Its k-mesh is 2×2 shifted for structures and 3×3 for energies, which are extrapolated from a Gaussian smearing of 0.2 eV. Each energy had a search for lower electronic states. rev-vdW-DF2's also tested for a magnet, and the other methods have spin only where it found one. Wavenumbers are with the slab held still, so by the reduced mass the stretch of a bond to one of its atoms is too low, by up to about half where that atom is much the lighter. Reactants and products are each at their lowest found, and apart, from runs that aren't among those timed here. Atoms count as bonded within 1.22 times the sum of their covalent radii plus 0.1 Å, and hollows of different stacking aren't told apart.", "search": "The learned potential PET-MAD began 32 scans, and refined the lowest, which it also tried at 24 other places. Another learned potential climbed from 32 copies of the lowest tops. DFT tried 4 of the lowest paths, and a lower one may exist. Moves between sites and conformers are taken to be faster than the step. One calculator jumped between all these structures, which is the likely cause of any warning on its trajectory's energy.", "known_errors": ["Against 15 barriers of small molecules on Ru, Rh, Ir and NiAl, derived from measurements (three are those of functionals that match molecular beams, one of them RPBE), the mean absolute error was 0.41 eV (46% of the mean size) in rev-vdW-DF2, 0.50 (55%) in r²SCAN+rVV10, 0.35 (39%) in optB88-vdW and 0.16 (18%) in RPBE. On average rev-vdW-DF2 put the 7 from the gas 0.56 eV (77%) too low, the 5 splittings on the surface 0.29 eV (31%) too low and the 3 recombinations 0.28 eV (22%) too high. In rev-vdW-DF2, 29 differences between them of over 0.2 eV (0.87 on average) were 58% off, and 86% had the right sign. So rev-vdW-DF2 missed our pass mark (0.2 eV and 25%, with differences under 50% off and 85% right in sign). RPBE met it. Trends between faces are barely tested. No measured case had a halogen, a precursor or a large ligand, or was on Mo or a silicide.", "In all 26 whole reactions that were checked against tabulated enthalpies (of metal halides, carbonyls and RuO₄), all four methods put the way from the gaseous precursor to the film too far uphill, by a mean 1.6 to 1.9 eV a molecule (47% to 57% of the mean size). Their spread doesn't show this error, and how it's shared among the steps is unknown.", "A random 162 steps were searched again on PET-MAD alone, about three times as hard and from another seed. In rev-vdW-DF2 its top was over 0.1 eV lower (about 14% of a typical barrier) in 24, and that much higher in 11. Only 10 of the lower ones were converged saddles that lead to the products, and those were at most 0.5 eV lower.", "As a test of the program alone, VASP made r²SCAN+rVV10 single points on the same structures for 1099 steps of smaller fragments without spin. Its barriers differed from our DFT code's by a mean 0.004 eV (0.6% of their mean size), and by at most 0.03."], "outcome": "On the lowest proposed path DFT couldn't converge this step's saddle, so the barrier is only an estimate, which may be too high or too low. The top is no stationary point: DFT relaxed it with its reacting coordinates held where PET-MAD's path was highest, and with springs on any other bond within the adsorbate that was about to part. ", "reaction_energy_eV": {"rev-vdW-DF2": 0.99, "r²SCAN+rVV10": 0.9, "optB88-vdW": 0.93, "RPBE": 0.85, "range": "0.14 eV, 15% of their mean size (0.09 eV without RPBE)", "signs": "agree"}, "in_rev-vdW-DF2": {"apart": {"Ti(cyclo[CCHCHCHCHCH])*": "Ti to 4 Si and 2 Ti; C to 1 Si", "Ti*": "Ti to 4 Si and 2 Ti", "cyclo[CCHCHCHCHCH]*": "C to 1 Si and 1 Ti"}, "at_the_top": {"bonds_to_the_slab_Å": {"Ti1–Si(s)": [2.56, 2.59, 2.6, 2.67], "Ti1–Ti(s)": [2.58, 3.1], "C2–Si(s)": [1.9]}, "own_bonds_Å": {"C2–C3": 1.41, "C3–C5": 1.39, "C5–C7": 1.4, "C7–C9": 1.4, "C2–C11": 1.41, "C9–C11": 1.39}, "bader_charge_e": 0.27, "bader_charges_e": {"Ti1": 0.99, "C2": -0.7, "C3": -0.04, "C5": -0.02, "C7": -0.02, "C9": -0.02, "C11": -0.03}, "work_function_eV": {"clean": 4.68, "with_it": 4.17}, "d_band_centre_of_the_bonded_atoms_when_clean_eV": 1.08, "moment_of_the_cell_μB": 0.36, "largest_move_of_a_slab_atom_Å": 0.4, "structure_Å": "Ti1 0.00 0.00 0.59; C2 1.19 -2.52 2.21; C3 0.09 -3.06 2.91; H4 -0.78 -3.42 2.35; C5 0.11 -3.16 4.30; H6 -0.75 -3.59 4.82; C7 1.23 -2.74 5.02; H8 1.24 -2.83 6.10; C9 2.32 -2.20 4.34; H10 3.20 -1.86 4.90; C11 2.30 -2.08 2.95; H12 3.17 -1.66 2.43; Ti(s) -0.30 0.20 -1.96; Ti(s) 2.60 -0.57 -1.00; Si(s) -1.11 -2.03 -0.57; Si(s) 1.52 1.74 -0.51; Si(s) 1.18 -2.38 0.31; Si(s) -2.01 1.57 0.10"}}, "notes": ["In RPBE the top lies below the reactants or the products, so the barrier is only the rise to the higher of those."], "run_times": ["a search for a fragment's poses with the learned potential PET-MAD (84 atoms): 765 s on 16 vCPUs (AMD EPYC).", "a search for a step's saddles with the learned potential PET-MAD (84 atoms): 1,690 s on 16 vCPUs (AMD EPYC).", "rev-vdW-DF2 search for a saddle and its ends in our DFT code, with the learned potential PET-MAD choosing the steps, 2 runs (84 atoms): 798 to 3,618 s each on 16 vCPUs (AMD EPYC).", "rev-vdW-DF2 relaxation of a slab in our DFT code (72 atoms): 25 s on 16 vCPUs (AMD EPYC).", "rev-vdW-DF2 single point on a slab in our DFT code, with a search for lower electronic states, 3 runs (72 to 84 atoms): 14 to 272 s each on 16 vCPUs (AMD EPYC).", "r²SCAN+rVV10 single point on a slab in our DFT code, with a search for lower electronic states, 2 runs (72 to 84 atoms): 85 to 258 s each on 16 vCPUs (AMD EPYC).", "optB88-vdW single point on a slab in our DFT code, with a search for lower electronic states, 2 runs (72 to 84 atoms): 27 to 202 s each on 16 vCPUs (AMD EPYC).", "RPBE single point on a slab in our DFT code, with a search for lower electronic states, 2 runs (72 to 84 atoms): 19 to 201 s each on 16 vCPUs (AMD EPYC).", "searches for saddles and their ends with a learned potential, and not DFT (84 atoms): 38 s on one shared H100.", "rev-vdW-DF2 force constants of an adsorbate by finite differences in our DFT code, 2 runs (84 atoms): 859 to 1,080 s each on 16 vCPUs (AMD EPYC, Intel Xeon)."]}